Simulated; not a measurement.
{"formula": "La4O4Se2S", "space_group": "Amm2", "property": "refractive index and optical absorption", "method": {"name": "r²SCAN by independent particles, moved to HSE06's gap, without excitons, local fields, phonons or spin–orbit coupling", "program": "dft", "known_error": "In our tests on 54 crystals with direct gaps over 1.2 eV, it missed the refractive index measured below the gap by 3% on average, while Abbe numbers were about a quarter too high, and absorption near the edge was often only half the measured."}, "notes": ["Local fields, which are strong in a molecule or a molecular ion, would lower the index most along its bonds, and can halve the birefringence. r²SCAN misplaces the f levels of La, so the transitions from or to them are unreliable.", "The onsets share the error of HSE06's gap. In our tests on 150 semiconductors to which it gave 1 to 4 eV, HSE06 missed the measured gap by 0.3 eV on average, and was up to about 1 eV too narrow in ionic ones.", "Coordinates of k are in the reciprocal axes of the conventional cell.", "The remaining notes are on the crystal's structure and ground state.", "The gap in r²SCAN is typically 20 to 30% too narrow, by our tests."], "values": {"refractive_index_at_long_wavelengths": 2.49, "electronic_permittivity": 6.2, "refractive_index_at_589_nm": 2.79, "refractive_index_at_589_nm_by_polarisation": {"along a": 3.56, "along b": 2.34, "along c": 2.28}, "birefringence_at_long_wavelengths": 0.746, "birefringence_at_589_nm": 1.283, "abbe_number": null, "onset_of_direct_absorption_at_1_per_μm_eV": 2.65, "onset_above_band_gap_eV": 0.12, "onset_of_direct_absorption_at_10_per_μm_eV": 2.73, "direct_absorption_at_589_nm_per_μm": 0, "efficiency_of_an_ideal_solar_cell_0.5_μm_thick_by_direct_absorption_percent": 9.5}, "structure": {"cell": {"a": 8.497, "b": 4.082, "c": 13.141}, "sites": [["La", "2a", 0, 0, 0], ["La", "2b", 0.5, 0, 0.0249], ["La", "4c", 0.2326, 0, 0.6913], ["O", "2a", 0, 0, 0.5889], ["O", "2b", 0.5, 0, 0.6232], ["O", "4c", 0.2415, 0, 0.0948], ["Se", "4c", 0.3543, 0, 0.3633], ["S", "2a", 0, 0, 0.3149]], "relaxed_in": "r²SCAN", "starting_structure": "a calculated one, made by putting other elements into a structure from the Materials Project or the Crystallography Open Database and relaxing it with the learned potential PET-OMat"}, "ground_state": {"method": "r²SCAN", "program": "dft", "energy_above_hull_meV_per_atom": 2, "magnetic_order": "none"}, "notes_on_the_results": {"notes": ["Every transition is moved up by 0.58 eV, which makes the least direct gap 2.53 eV, as in HSE06. That is also its band gap.", "The transition across r²SCAN's least direct gap, at the zone-boundary point k = (0.5, 0, 0), is weak: its Kane energy 2|p|²/m is 0.07 eV, as a mean over polarisations (0.00 along a, 0.20 along b and 0.00 along c). The first transition at that point whose mean Kane energy is 1 eV or more lies 0.14 eV higher.", "Some polarisation reaches 1 per μm at 2.64 eV, and at 3.70 eV all of them do, a spread of 1.06 eV. By axis, it is first reached at 2.64 eV along a, 3.70 eV along b and 3.67 eV along c.", "Up to 10 eV, the mean ε₂, smoothed, has peaks of 11 at 3.0 eV and 6.6 at 7.9 eV.", "The mean index rises by 0.4940 from 656 to 486 nm, for an Abbe number of 3.6, which doesn't count, since the crystal absorbs at or near those wavelengths.", "Sunlight (AM1.5G) offers 5.8 mA/cm² above the band gap of 2.53 eV, of which a film 500 nm thick on a mirror, with no reflection at its front, absorbs 4.6. With only the radiative loss of a perfect absorber with that gap, a film's efficiency would be 9.5%."]}, "run_times": {"this_property": ["HSE06 single point with band energies (11 atoms, 48 k-points, bands at 1 k-point): 32 s on 16 vCPUs (AMD EPYC).", "r²SCAN single point with independent-particle optics, 2 runs (11 atoms, 96 k-points): 30 s (1 k-point for the optics, 67 empty bands) and 5.8 min (92 empty bands) on 4 vCPUs (AMD EPYC).", "Together these used 34 vCPU-minutes."]}}